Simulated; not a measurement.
{"formula": "La2Mo2N5", "space_group": "P4/mmm", "property": "orbital make-up of the electronic states", "method": {"name": "r²SCAN, with Löwdin's projections of the states", "program": "our DFT code", "known_error": "In our tests on 61 crystals, our DFT code and VASP agreed within 0.05 eV on a centre and 1 point on a share nine times in ten, but another choice of orbitals often changes a share by 10 to 60% of itself, and typically moves a centre by 0.1 eV, or by 0.3 for an early metal's d and 0.7 for a metal's p."}, "notes": ["Our DFT code projects the states on free atoms' orbitals, made orthogonal by Löwdin's method, and our own script averages over energy, so counts and shares are approximate.", "A shell's centre is the mean energy of the middle 80% of its filled states, over all its element's atoms, and its marks are the means around their 10% and 90% points. Its count includes its share of the bonds, so a formally empty shell has one too.", "What a shell has below the lowest energy that is counted, as in the 2s bands of N, O and F, is left out, so its count can be short.", "Energies are from the Fermi level, and states are counted down to −12 eV. A shell may have gaps between its marks, so its centre is a mean and needn't be a level. Weight in a distant band can pull a mark far out, and the centre too.", "Densities of states are of both spins, and are converged to about 5%, except beside narrow peaks and in dips. Those at the Fermi level are averaged over about 0.1 eV, so beside a steep edge they take in its tail.", "The rest of the states lies in shells that aren't named, such as most elements' outer s, or in no orbital, as between the atoms. Most metals' empty p shells aren't projected on, so their neighbours' counts and shares take in part of that weight.", "The d shell of La is wide enough to take in part of the neighbours' states, so its weight in the filled states and at the Fermi level can be too high.", "The f shell of La is empty in the free atom, so its count is mixed in from other states, and its weight in the filled states and at the Fermi level depends much on the projection."], "values": {"filled_shells": {"La 5d": {"electrons_per_atom": 1.4, "centre_eV": -3.72, "lower_mark_eV": -5.8, "upper_mark_eV": -1.1}, "La 4f": {"electrons_per_atom": 0.3, "centre_eV": -2.43, "lower_mark_eV": -5.0, "upper_mark_eV": -0.7}, "Mo 4d": {"electrons_per_atom": 4.0, "centre_eV": -4.3, "lower_mark_eV": -6.3, "upper_mark_eV": -0.7}, "N 2p": {"electrons_per_atom": 4.0, "centre_eV": -3.97, "lower_mark_eV": -6.1, "upper_mark_eV": -1.7}}, "states_at_the_fermi_level_per_eV_per_atom": 0.24, "mean_states_per_eV_per_atom_in_ranges_from_the_fermi_level": {"−1.5 to 0 eV": 0.27, "−0.3 to 0 eV": 0.19, "0 to 0.3 eV": 0.24, "0 to 1.5 eV": 0.37}, "shares_at_the_fermi_level_percent": {"Mo 4d": 53, "N 2p": 23, "La 5d": 8, "La 4f": 6, "the rest": 10}, "states_at_the_fermi_level_per_eV_per_atom_of_its_element": {"La 5d": 0.089, "La 4f": 0.06, "Mo 4d": 0.57, "N 2p": 0.099}}, "structure": {"cell": {"a": 4.016, "c": 7.573}, "sites": [["La", "1a", 0, 0, 0], ["La", "1b", 0, 0, 0.5], ["Mo", "2h", 0.5, 0.5, 0.2507], ["N", "1c", 0.5, 0.5, 0], ["N", "4i", 0, 0.5, 0.2721]], "relaxed_in": "r²SCAN", "starting_structure": "a calculated one from the Alexandria database"}, "ground_state": {"method": "r²SCAN", "program": "our DFT code", "energy_above_hull_meV_per_atom": 33, "magnetic_order": "none"}, "notes_on_the_results": {"notes": ["Within 1.5 eV of the Fermi level the density of states, per eV and atom and averaged over about 0.1 eV, is highest (0.86) at the upper end of that range. Within 1.5 eV of the Fermi level it is lowest (0.12) at −0.35 eV."]}, "run_times": {"this_property": ["Our DFT code, r²SCAN single point with density of states (9 atoms, 405 k-points, 2,304-point k-mesh for the density of states): 10 s on 16 vCPUs (AMD EPYC)."]}}